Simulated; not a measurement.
{"formula": "PbLu2F8", "space_group": "C2/m", "property": "effective masses", "method": {"name": "r²SCAN without spin–orbit coupling or phonons, as the bare bands' conductivity masses, averaged over each edge's carriers at 300 K", "program": "The DFT code and BoltzTraP2 26.3.1"}, "notes": ["A carrier's mass is the harmonic mean over directions.", "The distance to the next band is the least at one k-point, among the states within 0.1 eV of the edge.", "Spin–orbit coupling on its heavy atoms can change the masses markedly.", "r²SCAN puts lutetium's filled 4f level too high, so it may form the valence top here or mix into it, where a real crystal's doesn't.", "Coordinates of k are in the reciprocal axes of the conventional cell.", "The remaining notes are on the crystal's structure and ground state.", "Without spin–orbit coupling, the gap in r²SCAN of a halide of Tl or Pb is typically about 10% too narrow.", "With spin–orbit coupling a gap in r²SCAN is usually too narrow, so it needn't be nearer the real one than the gap without."], "caution": "Some of these results are doubtful; see the notes after them.", "structure": {"cell": {"a": 6.822, "b": 10.165, "c": 4.18, "beta": 100.9}, "sites": [["Pb", "2a", 0, 0, 0], ["Lu", "4h", 0, 0.3223, 0.5], ["F", "4g", 0, 0.254, 0], ["F", "4i", 0.3866, 0, 0.2148], ["F", "8j", 0.1894, 0.138, 0.5708]], "relaxed_in": "r²SCAN", "starting_structure": "a calculated one, made by putting other elements into a structure from the Materials Project or the Crystallography Open Database and relaxing it with the learned potential PET-OMat"}, "values": {"electron_mass_mₑ": 1.1, "electron_masses_by_direction_mₑ": {"at 25° from [10−1]": 0.58, "along b": 1.8, "at 3° from [101]": 1.9}, "electron_density_of_states_mass_mₑ": 1.2, "effective_density_of_conduction_states_at_300_K_per_cm3": 3.4e+19, "conduction_bottom_at": "zone-boundary point k = (0, 0, 0.5)", "distance_to_the_next_conduction_band_eV": 1.33, "hole_mass_mₑ": 7.0, "hole_masses_by_direction_mₑ": {"at 17° from a": 4.1, "along b": 8.2, "at 17° from the normal to the ab plane": 17}, "hole_density_of_states_mass_mₑ": 15, "effective_density_of_valence_states_at_300_K_per_cm3": 1.5e+21, "valence_top_at": "near k = (0, 0.61, 0.37)", "distance_to_the_next_valence_band_eV": 0.01}, "ground_state": {"method": "r²SCAN", "program": "dft", "energy_above_hull_meV_per_atom": 12, "magnetic_order": "none"}, "notes_on_the_results": {"notes": ["HSE06 puts the valence top at zone-boundary point k = (0, 1, 0), so the holes' masses may differ from these."], "on_the_method": {"known_error": "We have no test on bands as narrow as its holes', whose masses depend strongly on the functional, and whose real carriers often hop as small polarons."}}, "run_times": {"this_property": ["r²SCAN single point with band energies, 2 runs (11 atoms, 80 k-points): 9 s (bands at 1 k-point) and 16 s (bands at 109 k-points) on 4 vCPUs (AMD EPYC).", "r²SCAN single point with band energies, 4 runs (11 atoms, 80 k-points): from 7 s (bands at 259 k-points) to 12 s (bands at 320 k-points) on 16 vCPUs (AMD EPYC), summing to 37 s.", "BoltzTraP2, band interpolation and Boltzmann transport (11 atoms, 10 bands, 622 irreducible k-points): 16 s on 4 vCPUs (Intel Xeon).", "Together these used 13 vCPU-minutes."]}}